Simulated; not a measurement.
{"formula": "LiTl3Pu2S6", "space_group": "C2/m", "property": "Bader charges", "method": {"name": "r²SCAN+rVV10, with Bader's analysis of the density", "program": "our DFT code", "known_error": "In our tests on over 100 crystals, our DFT code's and VASP's mean charges of an element differed by 0.01 e in the median, and by about 0.3 e at most, in perchlorates, where our DFT code's match a calculation with all the electrons."}, "notes": ["A Bader charge is not an oxidation state: in a salt it's usually smaller, and in an alloy it also counts how the atoms share the space.", "Our own script averages the atoms' charges, and gives any maximum of the density on a bond between two like atoms of a non-metal or metalloid to those atoms.", "The values leave out spin–orbit coupling.", "The remaining notes are on the crystal's structure and ground state.", "A partly filled 5f shell has several states in r²SCAN, and a calculation can end in one that is up to 0.1 eV per atom above the lowest, with another gap and another ranking of the magnetic orders.", "r²SCAN puts the filled 5f levels of plutonium too high and the empty ones too low, so the real gap may be much wider than r²SCAN's.", "r²SCAN+rVV10 can choose the wrong magnetic order, or give one to a crystal that really has none."], "caution": "The crystal's structure or ground state is in some doubt; see the notes after the results.", "values": {"mean_charges_e": {"Li": 0.91, "Tl": 0.6, "Pu": 1.94, "S": -1.1}, "mean_basin_volumes_Å3": {"Li": 4.2, "Tl": 29.0, "Pu": 18.7, "S": 28.9}}, "structure": {"cell": {"a": 6.814, "b": 12.056, "c": 7.707, "beta": 107.36}, "sites": [["Li", "2a", 0, 0, 0], ["Tl", "2d", 0, 0.5, 0.5], ["Tl", "4h", 0, 0.1599, 0.5], ["Pu", "4g", 0, 0.3338, 0], ["S", "4i", 0.2764, 0, 0.808], ["S", "8j", 0.241, 0.1746, 0.203]], "relaxed_in": "r²SCAN+rVV10", "starting_structure": "a calculated one from the Alexandria database"}, "ground_state": {"method": "r²SCAN+rVV10", "program": "our DFT code", "energy_above_hull_meV_per_atom": 18, "magnetic_order": "antiferromagnetic"}, "notes_on_the_results": {"notes": ["The remaining notes are on the crystal's structure and ground state.", "The ground state's moments on plutonium are the spins alone, without the orbital moments that spin–orbit coupling brings. The real moments on plutonium, and their order, may be quite different, or they may vanish."]}, "run_times": {"this_property": ["Our DFT code, r²SCAN+rVV10 single point with Bader charges (24 atoms, 90 k-points, spin-polarised): 1.8 min on 16 vCPUs (Intel Xeon)."]}}